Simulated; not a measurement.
{"material": "amorphous Sn₇₈Al₂₂ oxide", "family": "amorphous oxide semiconductors", "design": {"base": "Sn", "second": "Al", "second_percent": 22, "third": null, "third_percent": 0, "fourth": null, "fourth_percent": 0}, "nominal_atomic_percent": {"Al": 7.61, "O": 65.4, "Sn": 26.99}, "method": "One cell of this glass, which learned potentials quenched from the melt and DFT then relaxed. One cell's values scatter about the glass's. Springs kept the hot anions from pairing. So fast a quench leaves more disorder than a real glass has, and the composition may really crystallise or unmix. VASP then calculated the cells in r²SCAN+rVV10 at one k-point, without spin. A cell counts as relaxed if no force is over 0.15 eV/Å. A learned potential proposes how the ions follow a strain or a field, and directions in which it slides are pinned. That can leave one cell's modulus a fifth too high. The moduli are Voigt's averages, an upper bound. Neighbours are counted within 1.32 times the cation's usual distance to its three nearest anions, and their means are over the cations. The mean bond length averages each kind of bond's median. The formation energy is from the elements' crystals and molecules, whose runs had their own cutoff and k-meshes, with no correction. The electrons' responses are plain r²SCAN's. ε∞ is from our DFT code, by perturbation theory on a 3×3×3 mesh, with the cells as VASP had relaxed them. The ions' part of κ is VASP's, with Born charges from a finite field at one k-point. The spectrum is VASP's, of independent electrons on a 3×3×3 mesh, with the empty bands raised by HSE06's shift. Tauc's line is fitted where α is 30,000 to 200,000 per cm, and no gap is given where it ends well below the cells' lowest transitions. The index is at 633 nm, from our DFT code's ε∞, with that spectrum's dispersion.", "check_against_measurements": {"summary": "Against measurements on dense films and bulk glasses of oxides and oxynitrides, this method's mean error, and its root-mean-square error in a change, were: density 1% low and 5% (45 cases); Young's modulus 18% low and 21% (29 cases); index 1% high and 3% (34 cases); dielectric constant κ 3% low and 37% (76 cases); Tauc gap 13% low and 23% (31 cases, and 1 with no value). Over amorphous materials of all sorts, they were 1% high and 2% for 50 bond lengths, and 1% high and 13% for 53 coordination numbers. No formation energy or thermal conductivity was compared. Those cases had ε∞ from VASP's finite field at one k-point, so the index and κ with our DFT code's ε∞ haven't been compared with measurements.", "properties": {"density": {"bar": "met", "least_change_taken_as_resolved": "12%"}, "Young's modulus": {"bar": "missed, with an error in a change of 21% (23% among films), against a bar of 11% and 64% for predicting no change", "least_change_taken_as_resolved": "26%"}, "refractive index": {"bar": "missed, with an error in a change of 4.1% among films, against a bar of 3.5% and 19% for predicting no change", "least_change_taken_as_resolved": "7%"}, "dielectric constant κ": {"bar": "missed, with an error in a change of 37% (45% among films), against a bar of 15% and 90% for predicting no change", "least_change_taken_as_resolved": "57%"}, "mean bond length": {"bar": "missed, with an error in a change of 2.7% among films, against a bar of 2% and 22% for predicting no change", "least_change_taken_as_resolved": "4%"}, "mean coordination number": {"bar": "missed, with an error in a change of 13% (15% among films), against a bar of 10% and 69% for predicting no change", "least_change_taken_as_resolved": "17%"}}}, "atoms_in_the_cell": {"Al": 8, "O": 68, "Sn": 28}, "density_g_per_cm3": 6.112, "youngs_modulus_gpa": 138.442, "mean_coordination": 5.833, "mean_bond_length_angstrom": 2.037, "formation_energy_ev_per_atom": -2.0, "static_dielectric_constant": 15.293, "refractive_index": 2.073, "bulk_modulus_gpa": 120.077, "shear_modulus_gpa": 52.928, "electronic_dielectric_constant": 4.106, "hse06_gap_between_levels_at_gamma_ev": 2.568, "failures": [], "structure_from_the_learned_potential": {"cubic_cell_side_angstrom": 10.814, "positions_angstrom": {"Al": [[9.011, 0.415, 1.74], [2.75, 10.463, 7.16], [8.619, 1.123, 4.621], [4.22, 9.04, 5.1], [2.509, 4.094, 1.154], [5.527, 5.488, 3.169], [10.65, 2.802, 7.008], [1.68, 9.049, 3.981]], "O": [[9.645, 4.282, 2.799], [6.598, 3.013, 10.698], [2.063, 0.201, 10.694], [1.114, 8.022, 2.497], [6.354, 5.672, 7.406], [8.64, 2.251, 1.435], [0.859, 3.557, 0.655], [7.125, 10.767, 8.495], [9.91, 1.138, 3.376], [4.444, 7.523, 6.043], [3.55, 2.693, 4.591], [0.86, 10.601, 7.493], [9.486, 7.015, 2.72], [3.327, 8.294, 3.67], [4.382, 0.305, 3.989], [10.779, 6.101, 10.576], [1.693, 10.511, 2.879], [6.024, 9.305, 4.709], [4.986, 9.393, 1.338], [1.833, 4.766, 8.771], [3.677, 3.591, 10.629], [1.346, 2.904, 6.144], [0.399, 5.431, 4.992], [5.601, 3.817, 2.406], [4.921, 0.775, 10.325], [2.75, 5.813, 0.414], [9.033, 3.441, 9.892], [4.682, 10.034, 6.721], [3.19, 2.412, 1.836], [7.864, 5.297, 0.757], [2.639, 5.044, 6.247], [8.003, 8.006, 10.674], [0.673, 2.406, 8.657], [5.719, 3.697, 5.626], [9.165, 8.53, 7.888], [7.649, 2.724, 4.038], [8.542, 6.043, 8.846], [8.734, 7.468, 5.231], [10.662, 0.88, 0.847], [7.19, 3.052, 8.201], [10.413, 4.48, 7.648], [4.326, 4.052, 8.003], [3.115, 9.399, 8.582], [5.262, 8.557, 9.842], [7.279, 5.452, 3.471], [3.679, 6.596, 8.176], [9.277, 2.224, 6.087], [8.507, 5.052, 5.991], [5.735, 5.881, 10.209], [4.303, 5.427, 4.379], [3.156, 1.209, 7.809], [7.972, 0.093, 0.211], [0.869, 7.724, 7.019], [2.327, 5.13, 2.657], [10.634, 9.461, 10.145], [2.604, 8.614, 0.559], [1.219, 2.714, 3.487], [7.13, 8.398, 2.414], [4.931, 6.639, 1.952], [5.912, 1.333, 2.302], [10.783, 9.081, 4.599], [8.739, 10.294, 5.687], [6.788, 1.235, 5.629], [2.498, 9.753, 5.503], [7.9, 10.719, 3.256], [9.447, 0.691, 8.867], [9.74, 9.538, 1.894], [6.681, 8.387, 7.374]], "Sn": [[0.531, 0.512, 9.459], [7.969, 6.849, 7.116], [6.1, 7.724, 0.688], [10.593, 2.574, 2.104], [4.656, 5.485, 6.371], [2.688, 1.285, 3.41], [6.748, 10.239, 6.516], [3.817, 9.962, 10.432], [0.021, 4.274, 9.723], [4.91, 2.27, 0.753], [7.536, 3.31, 6.256], [9.28, 5.676, 4.238], [8.616, 9.624, 9.524], [0.951, 5.833, 6.996], [3.856, 5.324, 9.629], [8.892, 8.818, 3.596], [2.646, 3.031, 7.706], [2.877, 7.139, 1.992], [9.268, 6.714, 0.765], [4.691, 8.272, 7.916], [2.145, 4.277, 4.448], [10.464, 9.273, 6.559], [5.536, 2.263, 4.169], [5.977, 10.127, 2.867], [7.808, 1.668, 9.655], [7.683, 3.807, 2.214], [7.281, 4.699, 9.555], [0.871, 9.666, 1.151]]}}, "structure_relaxed_by_dft": {"cubic_cell_side_angstrom": 10.793, "positions_angstrom": {"Al": [[8.991, 0.407, 1.728], [2.738, 10.456, 7.144], [8.604, 1.128, 4.608], [4.194, 9.101, 5.048], [2.497, 4.068, 1.155], [5.523, 5.487, 3.166], [10.648, 2.781, 7.0], [1.645, 9.016, 3.96]], "O": [[9.657, 4.276, 2.792], [6.581, 3.014, 10.697], [2.065, 0.191, 10.682], [1.085, 7.976, 2.471], [6.34, 5.701, 7.391], [8.62, 2.244, 1.431], [0.855, 3.54, 0.65], [7.096, 10.771, 8.468], [9.893, 1.124, 3.363], [4.409, 7.547, 6.008], [3.585, 2.618, 4.599], [0.854, 10.611, 7.486], [9.466, 7.001, 2.723], [3.281, 8.251, 3.672], [4.309, 0.099, 3.971], [10.777, 6.096, 10.566], [1.656, 10.469, 2.847], [6.057, 9.266, 4.715], [4.976, 9.367, 1.331], [1.836, 4.771, 8.764], [3.655, 3.56, 10.599], [1.377, 2.886, 6.141], [0.409, 5.419, 4.983], [5.606, 3.81, 2.413], [4.929, 0.763, 10.322], [2.751, 5.783, 0.425], [9.015, 3.438, 9.881], [4.648, 10.045, 6.684], [3.185, 2.374, 1.846], [7.871, 5.318, 0.755], [2.641, 5.044, 6.229], [7.978, 8.001, 10.638], [0.679, 2.404, 8.656], [5.732, 3.74, 5.619], [9.151, 8.531, 7.857], [7.665, 2.742, 4.025], [8.54, 6.039, 8.824], [8.71, 7.462, 5.225], [10.636, 0.875, 0.827], [7.174, 3.056, 8.191], [10.407, 4.466, 7.628], [4.342, 4.053, 7.986], [3.097, 9.382, 8.558], [5.254, 8.535, 9.811], [7.274, 5.452, 3.47], [3.673, 6.592, 8.157], [9.269, 2.222, 6.078], [8.503, 5.057, 5.986], [5.724, 5.864, 10.207], [4.288, 5.397, 4.365], [3.16, 1.207, 7.826], [7.942, 0.09, 0.212], [0.86, 7.725, 6.989], [2.318, 5.083, 2.663], [10.609, 9.425, 10.108], [2.606, 8.57, 0.551], [1.236, 2.666, 3.498], [7.114, 8.365, 2.398], [4.919, 6.626, 1.952], [5.83, 1.318, 2.354], [10.74, 9.055, 4.579], [8.723, 10.309, 5.684], [6.755, 1.249, 5.587], [2.434, 9.766, 5.486], [7.881, 10.702, 3.234], [9.423, 0.702, 8.846], [9.71, 9.502, 1.866], [6.669, 8.392, 7.371]], "Sn": [[0.524, 0.523, 9.462], [7.962, 6.859, 7.103], [6.086, 7.697, 0.676], [10.586, 2.555, 2.106], [4.644, 5.515, 6.355], [2.699, 1.221, 3.422], [6.726, 10.236, 6.495], [3.812, 9.931, 10.412], [0.017, 4.276, 9.705], [4.898, 2.266, 0.758], [7.539, 3.324, 6.257], [9.277, 5.666, 4.234], [8.588, 9.613, 9.493], [0.958, 5.832, 6.981], [3.847, 5.316, 9.611], [8.859, 8.799, 3.583], [2.659, 3.03, 7.725], [2.861, 7.099, 1.998], [9.275, 6.751, 0.765], [4.676, 8.272, 7.883], [2.151, 4.233, 4.452], [10.449, 9.289, 6.537], [5.563, 2.328, 4.159], [5.96, 10.09, 2.871], [7.781, 1.669, 9.643], [7.699, 3.826, 2.197], [7.277, 4.7, 9.544], [0.864, 9.612, 1.128]]}}, "run_times": ["melt and quench on the learned potential PET-MAD-S 1.6, 6 runs (101 to 104 atoms): 5,962 to 11,098 s each on 4 vCPUs (AMD EPYC).", "r²SCAN response to a field in our DFT code, 4 runs (101 to 104 atoms): 27 to 30 s each on one H100."]}